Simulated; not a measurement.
{"formula": "K4Y3NpSe8", "space_group": "R-3m", "property": "relaxed structure and formation energy", "method": {"name": "r²SCAN+rVV10", "program": "dft", "known_error": "On compounds of Pa to Cm in our tests, with or without rVV10, it missed over 50 measured formation enthalpies by 0.07 to 0.08 eV per atom and 147 volumes by 2.2% on average."}, "notes": ["A learned potential took the relaxation's first steps, and DFT finished it. No distortion of lower symmetry was looked for, except any that an order of spins or orbitals brings, so the crystal may be unstable against one.", "The values with spin–orbit coupling rest on a further run, with no atom moved and the spins started along c. All the others leave it out. With Pa to Cm we haven't tested the coupling's effect on the formation energy against measurement, and it can differ much between functionals and between programs.", "The hull is built from a list of measured and predicted phases of these elements, in the same method. Most of those were relaxed by a learned potential and then loosely by DFT, which in a few left the potential's cell as it was.", "In our tests the cohesive energies of 22 transition metals missed by 0.4 eV per atom on average, and a compound carries its elements' errors in proportion.", "In our tests the cohesive energies of Th to Cm missed by up to 1 eV per atom.", "A label such as K1 counts that element's sites, in the structure's order.", "The formation energy is relative to bcc K, hcp Y (ferromagnetic in r²SCAN+rVV10, unlike the real metal; the moments lower that metal by about 40 meV per Y atom), α-Np and trigonal Se.", "Our list of phases has no other structure of this formula, so none was compared.", "A partly filled 5f shell has several states in r²SCAN, and a calculation can end in one that is up to 0.1 eV per atom above the lowest, with another gap and another ranking of the magnetic orders.", "The moments on neptunium are the spins alone, without the orbital moment, which opposes the spin and is usually as large or larger. The real moments on neptunium, and their order, may be quite different, or they may vanish.", "Neptunium has no stable isotope, so this crystal is radioactive.", "Whether the band gap is direct is left open, since the calculated cell, of 32 atoms, is nearly 8 copies of a smaller one, whose bands it folds together. r²SCAN puts the filled 5f levels of neptunium too high and the empty ones too low, so the real gap may be much wider than r²SCAN's.", "With spin–orbit coupling a gap in r²SCAN+rVV10 is usually too narrow, so it needn't be nearer the real one than the gap without.", "r²SCAN+rVV10 can choose the wrong magnetic order, or give one to a crystal that really has none."], "caution": "Some of these results are doubtful; see the notes after them.", "structure": {"cell": {"a": 8.422, "c": 22.664}, "sites": [["K", "3a", 0, 0, 0], ["K", "9e", 0.5, 0, 0], ["Y", "9d", 0.5, 0, 0.5], ["Np", "3b", 0, 0, 0.5], ["Se", "6c", 0, 0, 0.2359], ["Se", "18h", 0.1637, 0.8363, 0.0968]], "relaxed_in": "r²SCAN+rVV10", "before_relaxation": {"source": "a calculated one from the Alexandria database", "space_group": "R-3m", "cell": {"a": 8.474, "c": 23.044}, "sites": [["K", "3a", 0, 0, 0], ["K", "9e", 0.5, 0, 0], ["Y", "9d", 0.5, 0, 0.5], ["Np", "3b", 0, 0, 0.5], ["Se", "6c", 0, 0, 0.2352], ["Se", "18h", 0.165, 0.835, 0.098]]}}, "values": {"formation_energy_eV_per_atom": -1.994, "energy_above_hull_meV_per_atom": 2, "cohesive_energy_eV_per_atom": 4.7, "band_gap_eV": 1.16, "density_g_per_cm3": 4.62, "volume_Å3_per_atom": 29.0, "magnetic_order": "antiferromagnetic", "kind_of_order_is_decided_in_this_method": true, "net_moment_μB_per_formula_unit": 0.0, "formation_energy_with_spin_orbit_eV_per_atom": -1.981, "band_gap_with_spin_orbit_eV": 0.89, "dimensions_of_bonding": 3, "is_polar": false, "nearest_neighbours_Å": {"Y–Se": 2.88, "Np–Se": 2.94, "K–Se": 3.24}, "neighbours": {"K1": "6 Se at 3.24 Å [KSe₆ octahedron, angles 79 to 101°]", "K2": "6 Se (2 at 3.28 and 4 at 3.29 Å) [KSe₆ octahedron, angles 80 to 100°]", "Y": "6 Se (4 at 2.88 and 2 at 2.89 Å) [YSe₆ octahedron, angles 86 to 94°]", "Np": "6 Se at 2.94 Å [NpSe₆ octahedron, angles 86 to 94°]", "Se1": "3 Y at 2.89 Å and 3 K at 3.28 Å", "Se2": "2 Y at 2.88 Å, 1 Np at 2.94 Å and 3 K (1 at 3.24 and 2 at 3.29 Å)"}, "lowest_mixture_of_other_formulas": [{"formula": "KYSe2", "space_group": "R-3m", "share_of_atoms": 0.75, "formation_energy_eV_per_atom": -2.06, "structure_is_by_analogy": true}, {"formula": "KNpSe2", "space_group": "R-3m", "share_of_atoms": 0.25, "formation_energy_eV_per_atom": -1.807, "structure_is_from": "Alexandria"}], "energy_above_that_mixture_meV_per_atom": 2}, "notes_on_the_results": {"notes": ["Through its 6 Se, Y shares edges with 4 Y and 2 Np. Through its 6 Se, Np shares edges with 6 Y. That count leaves out K.", "Its band edges weren't searched for again with spin–orbit coupling, so its gap with that may be too wide."]}, "run_times": {"relaxation_and_ground_state": ["The learned potential PET-OMat, first guess at the structure, which DFT may not use (16 atoms): 12 s on 4 vCPUs (AMD EPYC).", "r²SCAN+rVV10 single point, 4 runs (16 atoms, spin-polarised): from 57 s (25 k-points, light settings) to 1.7 min (25 k-points) on 4 vCPUs (Intel Xeon), summing to 4.9 min.", "r²SCAN+rVV10 single point, 6 runs (spin-polarised): from 42 s (32 atoms, 16 k-points, light settings) to 9.5 min (32 atoms, 64 k-points) on 16 vCPUs (Intel Xeon), summing to 14 min.", "r²SCAN+rVV10 relaxation (16 atoms, 50 k-points, spin-polarised, 7 steps): 1.9 min on 16 vCPUs (AMD EPYC).", "r²SCAN+rVV10 relaxation (32 atoms, 15 k-points, spin-polarised, 5 steps): 16 min on 32 vCPUs (Intel Xeon).", "r²SCAN+rVV10 relaxation, with its SCF unconverged (32 atoms, 15 k-points, spin-polarised, 1 step): 9.3 min on 16 vCPUs (Intel Xeon).", "r²SCAN+rVV10 single point with band energies, 3 runs (32 atoms, spin-polarised): from 7.1 min (9 k-points, bands at 9 k-points) to 21 min (64 k-points, bands at 42 k-points) on 16 vCPUs (Intel Xeon), summing to 42 min.", "r²SCAN+rVV10+SOC single point with band energies (32 atoms, 9 k-points, bands at 9 k-points): 21 min on 16 vCPUs (AMD EPYC).", "Together these used 33 vCPU-hours."]}}